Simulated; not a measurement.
{"formula": "GaSbTe2", "space_group": "R-3m", "property": "electric field gradients and quadrupole couplings", "method": {"name": "r²SCAN+rVV10", "program": "dft", "known_error": "In our tests on 74 crystals, 83 quadrupole couplings of various elements lay typically 10% from the measured ones, and within 25% four times in five, though small ones can be far off."}, "notes": ["The gradients are for atoms at rest. Vzz is the tensor's principal value of largest size. A coupling is the size of eQVzz/h, for the isotope's tabulated quadrupole moment Q (Stone, IAEA, INDC(NDS)-0833, 2021).", "Spin–orbit coupling is left out, which can move the gradients at and beside Sb and Te. In our tests it moved some heavy elements' by next to nothing, and Bi's in Bi₂Se₃ by over half."], "caution": "Some of these results are doubtful; see the notes after them.", "structure": {"cell": {"a": 4.338, "c": 21.203}, "sites": [["Ga", "3a", 0, 0, 0], ["Sb", "3b", 0, 0, 0.5], ["Te", "6c", 0, 0, 0.2525]], "relaxed_in": "r²SCAN+rVV10", "starting_structure": "a calculated one from the Alexandria database"}, "values": {"sites": {"Ga": {"Vzz_1e21_V_per_m2": 0.19, "asymmetry": 0.0, "isotope": "69Ga", "quadrupole_coupling_size_MHz": 0.786, "highest_NQR_line_MHz": 0.393}, "Sb": {"Vzz_1e21_V_per_m2": 0.86, "asymmetry": 0.0, "Vzz_axis": "along c", "isotope": "121Sb", "quadrupole_coupling_size_MHz": 11.3, "highest_NQR_line_MHz": 3.39}, "Te": {"Vzz_1e21_V_per_m2": 0.74, "asymmetry": 0.0}}}, "ground_state": {"method": "r²SCAN+rVV10", "program": "dft", "energy_above_hull_meV_per_atom": 136, "magnetic_order": "none"}, "notes_on_the_results": {"notes": ["At Sb, a coarser mesh of k-points changes the gradient by 7%.", "By Löwdin's projections, Sb's p orbital along the axis of Vzz holds 0.92 electrons, and the two across it 0.94 each on average. These counts move charge from anions to cations, so they compare only between sites with like neighbours, and to about 0.03 electron. In our tests an imbalance of under 0.2 electron followed the gradient poorly.", "At Ga and Te, a coarser mesh of k-points may change the gradient by up to a quarter, or by 0.04 × 10²¹ V/m² where it is small.", "The remaining notes are on the crystal's structure and ground state.", "The ground state's bands, in r²SCAN+rVV10, touch or overlap only slightly, and that functional can close a real gap."]}, "run_times": {"this_property": ["r²SCAN+rVV10 single point with electric field gradients, 2 runs (4 atoms): 10 s (4,000 k-points) and 14 s (8,788 k-points) on 16 vCPUs (AMD EPYC).", "r²SCAN+rVV10 single point (4 atoms, 2,048 k-points): 23 s on 4 vCPUs (AMD EPYC).", "Together these used 7.9 vCPU-minutes."]}}